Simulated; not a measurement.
{"material": "amorphous SiO₂/largely crystalline HfO₂ with an oxide layer of 75% Lu and 25% Ti", "family": "dipole layers between amorphous silica and largely crystalline hafnia", "design": {"dopant": "Lu", "codopant": "Ti", "share": 25}, "added_cations_1e14_per_cm2": {"Lu": 5.44, "Ti": 1.81}, "method": "Learned potentials made this structure. NEP89 quenched the two films, and PET-MAD relaxed them, and then, with every mass set to 25 u, melted the middle of the stack at 5000 K, held it at 3200 K for 4.5 ps, cooled it to 1400 K in 9 ps and then to 100 K, and relaxed it. r²SCAN at 500 eV (PAW, Γ point, dipole correction) then relaxed it for up to 12 steps, towards 0.12 eV/Å. Atoms tagged 0 stayed where the potentials put them, and those tagged 2 moved as one body. The undoped stacks' and crystalline oxides' values were calculated beforehand in the DFT code, with the same PAW files. A threshold shift is the vacuum step of a blank, which is the same stack with a layer of HfO₂, less this stack's.", "check_against_measurements": "This method missed its check: for six elements, differences between mean shifts were 0.32 V off, where 0.25 was allowed and predicting no change gives 0.44. That supports a large change's direction, and not its size. The other quantities are unchecked. No measured shift was compared for Lu. Measured with Ti alone, in other stacks: about +0.25 V for 1 nm of its oxide (Maeng et al., Applied Physics Letters 96, 082905, 2010).", "limits": "There is no silicon channel, gate metal or fixed charge, and the layer was put at the interface by hand. The potentials have no explicit long-range electrostatics. PET-MAD's energies favour large dipoles more than r²SCAN's do, so it probably exaggerates differences between layers. The slab's free faces can set its gap. The melt's height is fixed by an assumed volume for each oxide, which the added thickness mostly repeats.", "note": "This is one small glass. Its step scatters from glass to glass by 0.6 to 1.2 V, depending on the layer, so only the mean of many is a prediction. A state's shares are as the DFT code divides it among the atoms, and another division would give other shares.", "zero_of_the_shifts": "The blank only adds HfO₂ to HfO₂, which should shift nothing, yet its vacuum step lies 0.26 ± 0.05 V from that of the stack with no layer, for an unknown cause. So the zero of these shifts is unsure by about that much, and those from the blank were mostly more negative than the measured ones. This layer's mean shift is negative from the blank and positive from the stack with no layer, so the calculation doesn't show which way it moves a threshold.", "threshold_shift_of_all_cells_V": {"mean": -0.221, "standard_error": 0.071, "cells": 128, "mean_from_the_stack_with_no_layer": 0.044}, "r2SCAN": {"vacuum_step_hafnia_less_silica_eV": -0.121, "slab_gap_eV": 1.891, "highest_filled_state_shares": {"Si": 0.0, "O": 0.95, "Hf": 0.04, "Lu": 0.0, "Ti": 0.0}, "lowest_empty_state_shares": {"Si": 0.02, "O": 0.19, "Hf": 0.0, "Lu": 0.0, "Ti": 0.79}, "threshold_shift_V": -1.731, "largest_force_left_eV_per_angstrom": 0.115, "dopants": {"Lu": {"effective_coordination_number": 5.11, "oxygen_bond_angstrom": 2.209, "share_of_its_oxygens_on_Si": 0.5, "share_of_its_oxygens_on_Hf": 0.58}, "Ti": {"effective_coordination_number": 4.17, "oxygen_bond_angstrom": 1.867, "share_of_its_oxygens_on_Si": 0.4, "share_of_its_oxygens_on_Hf": 0.6}}, "Si_O_Si_bridges": 40, "oxygens_on_one_Si": 16, "O_O_bonds": 0}, "structure_from_the_learned_potentials": {"cell_angstrom": [10.5, 10.5, 29.0], "elements": "Si Si Si O O O O O Si O O O O O O O O O Si O Si O O O Si O O O O O Si O Si O O Si Si O Si Si Si O O O Si O O O Si O O Si O Si Si O O O O O O O O Si O O O Si Si O Si Si Hf O O Hf Hf O Hf O O O O O O Hf O Hf O Hf Hf O O Hf Hf O O O O Hf O O Hf O O O O Hf Hf Hf O Hf O O O O O Hf O O O O O Hf O Hf Hf O Hf O O O Hf O Hf O O O O O Hf O O O Lu O O O Lu O Lu O Ti Ti O O Lu O Lu Lu O O O O O", "tags": "101000110010010110110100101010110101100011110110011011010001100101011000122122212221121222221212122211121121112211112121112121221111222221211121111111111111111111111", "positions_angstrom": [[6.144, 9.353, 10.718], [5.356, 6.507, 5.946], [5.539, 1.538, 9.239], [4.18, 5.397, 5.785], [1.628, 4.806, 5.714], [1.114, 8.47, 7.88], [7.11, 1.506, 11.865], [6.611, 3.97, 11.132], [8.049, 5.33, 6.158], [6.78, 2.412, 8.611], [1.646, 7.316, 14.884], [6.089, 2.103, 6.094], [2.906, 4.525, 8.009], [0.971, 6.678, 18.049], [0.042, 10.028, 6.082], [5.041, 9.776, 14.758], [2.936, 2.571, 15.739], [6.75, 5.894, 5.353], [3.228, 5.535, 9.228], [0.367, 4.854, 15.924], [1.043, 8.726, 6.288], [5.595, 8.072, 9.837], [2.514, 9.02, 5.729], [9.442, 9.755, 8.414], [0.289, 0.984, 9.69], [4.476, 9.098, 7.632], [8.889, 3.317, 15.302], [7.927, 3.803, 6.666], [6.72, 7.98, 13.618], [8.487, 1.21, 6.863], [5.932, 2.613, 11.792], [5.249, 9.473, 12.054], [0.017, 8.71, 9.038], [1.18, 1.635, 10.836], [3.513, 2.834, 6.072], [0.57, 7.531, 13.684], [1.49, 2.035, 15.223], [0.571, 7.324, 5.628], [4.574, 1.642, 6.446], [4.758, 7.742, 8.466], [5.802, 5.428, 11.169], [8.443, 3.913, 12.894], [5.997, 0.076, 9.679], [5.063, 5.482, 12.583], [0.358, 5.767, 6.067], [4.909, 2.216, 10.597], [0.616, 9.812, 10.127], [5.62, 6.753, 7.529], [9.351, 6.058, 8.592], [4.683, 5.34, 9.991], [9.011, 4.869, 9.647], [4.083, 9.208, 6.052], [3.998, 5.383, 15.025], [1.43, 5.759, 11.752], [9.804, 0.37, 7.286], [9.775, 7.36, 9.495], [4.896, 7.964, 5.327], [0.142, 5.61, 7.687], [4.504, 1.344, 8.05], [7.208, 6.266, 11.207], [2.518, 5.362, 12.9], [0.369, 1.413, 7.99], [4.37, 0.25, 5.628], [3.877, 6.048, 13.546], [9.456, 5.36, 5.331], [1.114, 7.311, 12.142], [3.315, 7.041, 8.633], [5.312, 8.722, 13.547], [8.36, 0.554, 11.374], [8.207, 6.273, 7.478], [3.06, 4.377, 6.386], [7.349, 2.369, 7.075], [10.08, 4.456, 14.097], [9.923, 5.242, 23.617], [6.427, 8.049, 23.672], [6.434, 7.42, 18.043], [1.177, 9.2, 23.241], [9.925, 10.492, 23.618], [8.174, 3.949, 23.246], [7.064, 8.316, 16.355], [1.175, 7.73, 21.851], [1.174, 5.205, 21.659], [2.924, 5.242, 23.612], [10.23, 9.333, 19.083], [0.036, 4.953, 11.987], [2.925, 1.366, 22.142], [0.824, 2.765, 13.923], [8.177, 9.199, 23.245], [6.422, 2.799, 23.673], [6.424, 1.363, 22.148], [1.174, 3.95, 23.24], [8.173, 2.478, 21.859], [2.595, 1.657, 19.823], [2.926, 6.616, 22.142], [8.137, 4.855, 19.51], [4.683, 10.455, 21.66], [4.752, 6.22, 17.79], [2.926, 8.052, 23.668], [4.68, 5.206, 21.661], [4.675, 3.95, 23.243], [2.024, 0.251, 17.64], [6.273, 2.021, 15.957], [1.139, 5.327, 19.523], [8.176, 7.729, 21.856], [9.188, 1.182, 10.131], [9.25, 0.729, 12.715], [8.174, 5.202, 21.662], [4.738, 5.077, 19.452], [6.366, 2.242, 18.315], [1.198, 0.064, 19.599], [4.678, 7.73, 21.854], [9.923, 1.364, 22.145], [9.834, 6.404, 20.033], [9.919, 1.144, 20.009], [10.058, 4.053, 19.09], [7.869, 8.514, 19.066], [8.174, 10.453, 21.663], [9.883, 3.571, 17.092], [6.424, 5.24, 23.62], [2.955, 8.371, 16.919], [6.671, 1.163, 20.004], [6.368, 6.327, 19.905], [1.173, 10.455, 21.658], [6.237, 10.267, 16.342], [9.928, 8.051, 23.669], [9.642, 7.625, 18.232], [4.679, 9.2, 23.243], [1.173, 2.479, 21.851], [8.293, 10.433, 19.528], [5.389, 9.112, 18.055], [0.611, 2.079, 16.607], [6.367, 3.81, 19.746], [6.426, 6.613, 22.146], [4.676, 2.48, 21.853], [9.924, 6.614, 22.144], [6.426, 10.49, 23.621], [2.926, 10.492, 23.611], [7.589, 0.581, 17.753], [2.923, 2.802, 23.666], [2.996, 6.024, 20.029], [2.937, 2.244, 17.952], [4.04, 7.649, 13.524], [9.925, 2.801, 23.67], [2.77, 9.254, 19.649], [7.676, 1.928, 14.226], [7.744, 9.554, 11.129], [4.565, 0.888, 17.657], [1.672, 0.532, 14.647], [8.427, 8.488, 14.722], [5.538, 2.768, 13.343], [0.792, 0.569, 12.664], [9.914, 8.474, 16.438], [8.526, 4.961, 11.405], [3.6, 9.597, 18.135], [2.02, 5.494, 10.289], [7.988, 3.401, 17.912], [2.606, 6.25, 16.665], [8.176, 6.128, 17.902], [1.295, 9.286, 15.908], [4.798, 3.361, 15.311], [0.12, 9.088, 13.769], [9.751, 6.577, 13.942], [2.162, 4.176, 18.152], [4.651, 3.445, 17.897], [7.769, 10.494, 14.978]]}, "structure_after_r2SCAN": {"cell_angstrom": [10.5, 10.5, 29.0], "elements": "Si Si Si O O O O O Si O O O O O O O O O Si O Si O O O Si O O O O O Si O Si O O Si Si O Si Si Si O O O Si O O O Si O O Si O Si Si O O O O O O O O Si O O O Si Si O Si Si Hf O O Hf Hf O Hf O O O O O O Hf O Hf O Hf Hf O O Hf Hf O O O O Hf O O Hf O O O O Hf Hf Hf O Hf O O O O O Hf O O O O O Hf O Hf Hf O Hf O O O Hf O Hf O O O O O Hf O O O Lu O O O Lu O Lu O Ti Ti O O Lu O Lu Lu O O O O O", "tags": "101000110010010110110100101010110101100011110110011011010001100101011000122122212221121222221212122211121121112211112121112121221111222221211121111111111111111111111", "positions_angstrom": [[6.172, 9.36, 10.677], [5.356, 6.507, 5.946], [5.549, 1.526, 9.23], [4.18, 5.397, 5.785], [1.628, 4.806, 5.714], [1.114, 8.47, 7.88], [7.14, 1.504, 11.795], [6.629, 3.95, 11.068], [8.049, 5.33, 6.158], [6.78, 2.412, 8.611], [1.66, 7.265, 14.749], [6.089, 2.103, 6.094], [2.906, 4.525, 8.009], [1.014, 6.641, 17.873], [0.042, 10.028, 6.082], [5.014, 9.718, 14.66], [3.022, 2.521, 15.566], [6.75, 5.894, 5.353], [3.257, 5.529, 9.209], [0.426, 4.8, 15.803], [1.043, 8.726, 6.288], [5.612, 8.068, 9.82], [2.514, 9.02, 5.729], [9.442, 9.755, 8.414], [0.302, 1.008, 9.664], [4.476, 9.098, 7.632], [8.975, 3.241, 15.193], [7.927, 3.803, 6.666], [6.685, 7.928, 13.461], [8.487, 1.21, 6.863], [5.955, 2.611, 11.753], [5.238, 9.525, 11.98], [0.017, 8.71, 9.038], [1.223, 1.652, 10.773], [3.513, 2.834, 6.072], [0.58, 7.487, 13.563], [1.58, 1.98, 15.065], [0.571, 7.324, 5.628], [4.574, 1.642, 6.446], [4.758, 7.742, 8.466], [5.844, 5.409, 11.095], [8.468, 3.877, 12.817], [6.038, 0.062, 9.614], [5.085, 5.458, 12.492], [0.358, 5.767, 6.067], [4.911, 2.18, 10.589], [0.61, 9.817, 10.129], [5.62, 6.753, 7.529], [9.351, 6.058, 8.592], [4.728, 5.33, 9.912], [9.035, 4.84, 9.609], [4.083, 9.208, 6.052], [4.047, 5.394, 14.914], [1.452, 5.696, 11.685], [9.804, 0.37, 7.286], [9.77, 7.362, 9.488], [4.896, 7.964, 5.327], [0.142, 5.61, 7.687], [4.504, 1.344, 8.05], [7.244, 6.246, 11.123], [2.537, 5.306, 12.828], [0.369, 1.413, 7.99], [4.37, 0.25, 5.628], [3.893, 6.03, 13.435], [9.456, 5.36, 5.331], [1.128, 7.253, 12.024], [3.315, 7.041, 8.633], [5.292, 8.696, 13.433], [8.392, 0.559, 11.321], [8.207, 6.273, 7.478], [3.06, 4.377, 6.386], [7.349, 2.369, 7.075], [10.149, 4.384, 14.008], [9.975, 5.196, 23.427], [6.478, 8.003, 23.482], [6.476, 7.364, 17.873], [1.228, 9.154, 23.051], [9.977, 10.446, 23.428], [8.225, 3.903, 23.056], [7.077, 8.256, 16.174], [1.227, 7.684, 21.661], [1.225, 5.16, 21.469], [2.975, 5.196, 23.423], [10.285, 9.272, 18.89], [0.068, 4.88, 11.906], [2.977, 1.32, 21.953], [0.9, 2.721, 13.785], [8.228, 9.153, 23.056], [6.473, 2.753, 23.483], [6.476, 1.317, 21.958], [1.226, 3.904, 23.051], [8.224, 2.432, 21.669], [2.648, 1.601, 19.648], [2.977, 6.57, 21.953], [8.183, 4.803, 19.338], [4.735, 10.409, 21.47], [4.802, 6.156, 17.607], [2.977, 8.006, 23.478], [4.732, 5.16, 21.471], [4.727, 3.904, 23.053], [2.07, 0.192, 17.473], [6.333, 1.969, 15.838], [1.192, 5.299, 19.354], [8.227, 7.683, 21.667], [9.2, 1.203, 10.073], [9.308, 0.728, 12.636], [8.226, 5.157, 21.473], [4.794, 5.031, 19.286], [6.433, 2.183, 18.158], [1.236, 0.005, 19.425], [4.729, 7.684, 21.665], [9.974, 1.318, 21.956], [9.876, 6.362, 19.845], [9.976, 1.099, 19.803], [10.118, 4.013, 18.948], [7.919, 8.453, 18.879], [8.226, 10.408, 21.473], [9.968, 3.494, 16.981], [6.476, 5.194, 23.43], [3.008, 8.329, 16.747], [6.73, 1.103, 19.821], [6.412, 6.276, 19.722], [1.225, 10.409, 21.469], [6.257, 10.216, 16.209], [9.98, 8.005, 23.479], [9.675, 7.564, 18.058], [4.73, 9.154, 23.054], [1.224, 2.433, 21.662], [8.354, 10.368, 19.354], [5.441, 9.058, 17.913], [0.711, 2.026, 16.454], [6.413, 3.761, 19.565], [6.478, 6.567, 21.957], [4.727, 2.434, 21.663], [9.976, 6.569, 21.954], [6.477, 10.444, 23.432], [2.978, 10.446, 23.421], [7.644, 0.51, 17.581], [2.974, 2.756, 23.477], [3.052, 5.991, 19.828], [2.984, 2.18, 17.788], [4.011, 7.634, 13.34], [9.977, 2.755, 23.48], [2.807, 9.19, 19.474], [7.71, 1.898, 14.129], [7.772, 9.557, 11.082], [4.62, 0.831, 17.501], [1.747, 0.468, 14.511], [8.429, 8.44, 14.554], [5.588, 2.774, 13.3], [0.856, 0.459, 12.542], [9.921, 8.419, 16.259], [8.566, 4.956, 11.372], [3.653, 9.536, 17.977], [2.039, 5.432, 10.235], [8.064, 3.332, 17.764], [2.663, 6.217, 16.535], [8.213, 6.067, 17.714], [1.316, 9.246, 15.794], [4.875, 3.397, 15.304], [0.137, 9.044, 13.624], [9.759, 6.527, 13.801], [2.202, 4.108, 17.998], [4.702, 3.394, 17.702], [7.755, 10.43, 14.796]]}, "run_times": ["melt and quench of 2 cells with the learned potential PET-MAD, 64 runs (165 atoms): 2,186 to 5,502 s each on 4 vCPUs (AMD EPYC, Intel Xeon).", "r²SCAN relaxation, 128 runs (165 atoms): 105 to 862 s each on 16 vCPUs (AMD EPYC, Intel Xeon).", "HSE06 single point, 4 runs (165 atoms): 472 to 562 s each on 16 vCPUs (AMD EPYC)."]}